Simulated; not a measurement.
{"formula": "Ni2TiIn", "space_group": "Fm-3m", "property": "an error bar on a formation energy", "method": {"name": "BEEF-vdW's ensemble, starting from the crystal as relaxed in r²SCAN", "program": "VASP 6.6.1", "settings": {"compare": "elements"}, "run_in": "BEEF-vdW", "as_run": ["Energies in BEEF-vdW, by VASP. Each spread is one standard deviation over its ensemble of functionals, with the structures and densities held.", "The crystal was relaxed again in BEEF-vdW, without spin, as its ground state had no moments, and its volume grew by 4.5%."], "by_quantity": ["formation energy: BEEF-vdW, with its ensemble's spread"], "in_general": "The crystal, its elements and competing phases are relaxed in BEEF-vdW, which has an ensemble of variants (Wellendorff et al., 2012). All variants are GGAs with the same dispersion, so their spread misses shared errors. Of our 124 nonmagnetic compounds, 65% had a measured enthalpy within one spread. BEEF-vdW's formation enthalpies averaged 0.18 eV per atom too shallow for insulators, 0.12 for carbides, nitrides and borides, and about right for intermetallics. VASP gives the energies, their parts, forces and stresses, and ASE makes the ensemble's members from the parts. Our own scripts step the structures to their minima, take differences between phases, and work out the members' spread and shares."}, "notes": ["Energies in BEEF-vdW, by VASP. Each spread is one standard deviation over its ensemble of functionals, with the structures and densities held.", "It wasn't set against any competing phase."], "values": {"formation_energy_in_BEEF-vdW_in_eV_per_atom": -0.329, "spread_of_the_formation_energy_over_BEEF-vdW's_ensemble_in_eV_per_atom": 0.055}, "structure": {"cell": {"a": 6.067}, "sites": [["Ni", "8c", 0.25, 0.25, 0.25], ["Ti", "4a", 0, 0, 0], ["In", "4b", 0.5, 0.5, 0.5]], "relaxed_in": "r²SCAN", "starting_structure": "a calculated one from the Materials Project"}, "notes_on_the_results": {"notes": ["The crystal was relaxed again in BEEF-vdW, without spin, as its ground state had no moments, and its volume grew by 4.5%.", "Formation energy: −0.329 eV per atom, with a spread of 0.055, from ferromagnetic fcc Ni (space group Fm-3m), hcp Ti (space group P6_3/mmc) and tetragonal In (space group I4/mmm)."], "on_the_method": {"uncertainty_of_the_calculation": {"formation energy": "0.05 eV per atom"}}}, "run_times": {"this_calculation": ["VASP, BEEF-vdW single point (4 atoms, 5×5×5 k-mesh, light settings): 15 s on 16 vCPUs (Intel Xeon).", "The learned potential PET-OMat, finite-difference Hessian to precondition DFT's relaxation, 2 runs (4 atoms): 9 s each on 4 vCPUs (Intel Xeon).", "VASP, BEEF-vdW relaxation, 2 runs (4 atoms): 86 s (7×7×7 k-mesh, 5 steps) and 2.2 min (12×12×12 k-mesh, 3 steps) on 16 vCPUs (Intel Xeon).", "VASP, BEEF-vdW single point with its error ensemble, 4 runs: from 24 s (1 atom, 16×16×16 k-mesh) to 44 s (4 atoms, 12×12×12 k-mesh) on 16 vCPUs, summing to 2.3 min.", "Together these used 1.7 vCPU-hours."]}}